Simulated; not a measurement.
{"formula": "YPtAl4", "space_group": "Cmcm", "property": "Bader charges", "method": {"name": "r²SCAN, with Bader's analysis of the density", "program": "our DFT code", "known_error": "In our tests on over 100 crystals, our DFT code's and VASP's mean charges of an element differed by 0.01 e in the median, and by about 0.3 e at most, in perchlorates, where our DFT code's match a calculation with all the electrons."}, "notes": ["Sites are numbered by element in the order of the structure's list, and are given only where an element's atoms differ by 0.05 e or more.", "A Bader charge is not an oxidation state: in a salt it's usually smaller, and in an alloy it also counts how the atoms share the space.", "Our own script averages the atoms' charges, and gives any maximum of the density on a bond between two like atoms of a non-metal or metalloid to those atoms.", "Electrons between the atoms, as in an electride, count as an atom's unless the density has a maximum there.", "The values leave out spin–orbit coupling."], "structure": {"cell": {"a": 4.174, "b": 15.565, "c": 6.773}, "sites": [["Y", "4c", 0, 0.3807, 0.25], ["Pt", "4c", 0, 0.7249, 0.25], ["Al", "4a", 0, 0, 0], ["Al", "4c", 0, 0.569, 0.25], ["Al", "8f", 0, 0.1836, 0.0525]], "relaxed_in": "r²SCAN", "starting_structure": "a calculated one from the Alexandria database"}, "values": {"mean_charges_e": {"Y": 1.57, "Pt": -4.37, "Al": 0.7}, "charges_of_unlike_sites_e": {"Al1": -0.43, "Al2": 0.36, "Al3": 1.44}, "mean_basin_volumes_Å3": {"Y": 16.1, "Pt": 36.1, "Al": 14.5}}, "ground_state": {"method": "r²SCAN", "program": "our DFT code", "energy_above_hull_meV_per_atom": 60, "magnetic_order": "none"}, "run_times": {"this_property": ["Our DFT code, r²SCAN single point with Bader charges (12 atoms, 384 k-points): 33 s on 4 vCPUs (AMD EPYC)."]}}